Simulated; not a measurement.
{"material": "A free film of polar orthorhombic (Pca2₁) HfO2 with (011) faces, 8 layers of cations thick, at its crystal's own lattice, with 1 × (O replaced by 2 Cl) on each face of the cell", "series": ["A free film of polar orthorhombic (Pca2₁) HfO2 with (011) faces, 8 layers of cations thick, at its crystal's own lattice, with both faces ended alike. What changes is the ending.", "A free film of HfO2 with faces that come from the fluorite cube's {110}, 8 layers of cations thick, at its crystal's own lattice, with 1 × (O replaced by 2 Cl) on each face of the cell. What changes is the phase and its face.", "A free film of a compound in the phase polar orthorhombic (Pca2₁) with (011) faces, 8 layers of cations thick, at its crystal's own lattice, with 1 × (O replaced by 2 Cl) on each face of the cell. What changes is the compound."], "method": "Plane-wave PAW DFT in VASP 6.6.1, with static nuclei and a 600 eV cutoff, on a neutral periodic film of Hf16O30Cl4 with 14 Å of vacuum and a dipole correction. It was cut from the crystal's r²SCAN+rVV10 structure (indexed on a cell of 5.225, 5.015 and 5.038 Å at 90.0°, 90.0° and 90.0°), with a face of 5.225 × 7.108 Å at 90.0°. Energies are on a 2×1 k-mesh that is shifted off Γ. Levels are on a 2×2 one with Γ, which can miss a band's edge, and so are HSE06's energies, as differences from r²SCAN+rVV10's. One-shot HSE06 is HSE06's energy and levels on r²SCAN+rVV10's orbitals, without self-consistency. There is no vibrational energy, substrate or electrode. The learned potential PET-MAD, with an electrostatic term of ours, relaxed 858 arrangements of a face on 1 cut of the crystal, with the inside held, and then 31 whole films. It also relaxed 1 start made from the forms that like films take at another thickness or strain, in a smaller cell or in a like compound. With steps from PET-MAD, r²SCAN+rVV10 relaxed 2 structures, and this is the lowest that keeps the phase. The others ended -0.20 eV from it. No larger cell was searched, and no other phase unless this film or a like one fell into it. Every atom was free, with no symmetry. The other functionals' values are single points on that structure and on its crystal's. By our own marks, a film keeps its phase if at most a twentieth of its middle layers' bonds break, as few are new, and as vectors they lie within 0.35 Å of the crystal's on average. A bond that moves by over 1.2 Å counts as broken.", "known_errors": ["We have no measured energy for this sort of ending.", "The crystals' ionisation energies in HSE06, one-shot or self-consistent, against 9 from photoemission on oxides and GaN: 7% off on average (our mark is 10%), and 3 are too large in size; the changes between them are 71% off (mark 50%), and 24 of 27 go the right way. This missed our marks.", "A search with twice the effort, from another seed, found a lower form, by over 0.02 J/m², in 3 of 34 films with an ending or moved ions that keep their phase. The largest gain was 0.09 J/m², or 8% of their mean surface energy.", "The records give the forms so found, but a film with no such start may have missed as much.", "In PBEsol, Quantum ESPRESSO's energies for each area differ from VASP's by 1.1% on average, in 82 of our bare films.", "On average over the 348 of our bare HfO2 films that had both, one-shot HSE06 differs from self-consistent HSE06 by 0.3% in the energy for each area, +0.05 eV (+0.6%) in the ionisation energy and +0.13 eV (+2.5%) in the gap.", "Another code, our DFT code, with its own PAW files, puts the polar, antipolar and tetragonal crystals' r²SCAN+rVV10 energies over the monoclinic's within 2.1 meV per cation of VASP's, and within 3.5%."], "doubts": ["Some of these results are doubtful; see the notes after them."], "thickness_at_the_crystal's_density_nm": 1.42, "r²SCAN+rVV10_phase": "Of the 81 bonds that its middle has as cut, it has broken 1, and it has made 2 new. As vectors they lie 0.27 Å from the crystal's. The coordination there is 6.4. So it keeps its phase. It is only metastable, as another film that was found lies 0.20 eV a cell (12 meV per cation) lower in r²SCAN+rVV10, at the same lattice. Of the 81 bonds that that one's middle has as cut, it has broken 2, and it has made 5 new. As vectors they lie 0.49 Å from the crystal's. The coordination there is 6.4. So it has left its phase, as it was cut. Of the compound's crystals that we calculated, each turned and strained to fit, the nearest to its middle is tetragonal (P4₂/nmc), with the atoms a root-mean-square 0.20 Å off, and the next is cubic P-43m (the rhombohedral R3m phase before any strain), at 0.24 Å. That is no close fit.", "energies": {"about": "The film's energy over that of its crystal and the gases, for the area of its two faces, so it's their mean. The cell takes up 4 HCl and gives off 2 H2O, as free molecules at 0 K.", "excess_energy_J_per_m2": {"r²SCAN+rVV10": 1.056, "r²SCAN": 0.88, "PBEsol": 0.8, "LDA": 0.919, "one-shot HSE06": 0.745, "spread_as_percent_of_the_main_value": 29}, "the_compound's_usual_phase": "monoclinic (P2₁/c)", "the_film's_energy_over_that_phase's_crystal_and_the_gases_meV_per_cation": {"r²SCAN+rVV10": 350.8, "r²SCAN": 316.7, "PBEsol": 291.9, "LDA": 314.8, "one-shot HSE06": 287.7}, "its_own_crystal's_part_of_that_meV_per_cation": {"r²SCAN+rVV10": 44.8, "r²SCAN": 61.7, "PBEsol": 60.0, "LDA": 48.6, "one-shot HSE06": 71.9}, "coverage": "2.69 × (O replaced by 2 Cl) per nm²", "energy_of_the_change_from_the_bare_film_eV": {"for": "each (O replaced by 2 Cl)", "r²SCAN+rVV10": -2.549, "r²SCAN": -2.336, "PBEsol": -2.209, "LDA": -2.459, "one-shot HSE06": -2.285, "methods_agree_on_the_sign": "yes"}}, "r²SCAN+rVV10_stress": {"about": "The film's stress beyond its crystal's, as the mean of its two faces. It's positive where a face would shrink, and x is along the cell's first axis.", "excess_stress_N_per_m": {"xx": -1.1, "yy": -0.24, "xy": -0.51}}, "r²SCAN+rVV10_polarisation": {"the_crystal's_bound_charge_by_formal_charges": "0.91 e on each face of the cell (39 μC/cm²), positive on the bottom", "cations'_mean_shift_against_the_anions_along_x_y_and_the_normal_A": {"in_the_crystal": [0.0, 0.204, -0.203], "in_the_film's_middle": [-0.013, 0.169, -0.063]}, "about_that_shift": "The film's is the crystal's, plus the mean change in each middle cation's offset from the centre of the 8 anions that are its nearest in the unstrained crystal.", "that_shift_in_the_middle_along_the_crystal's_as_percent_of_it": 57}, "levels_eV": {"the_top's_vacuum_over_the_bottom's": {"r²SCAN+rVV10": 1.38, "r²SCAN": 1.39, "PBEsol": 1.24, "LDA": 1.23}, "about_the_edges": "Against the vacuum beside each face. The film's own edges are its last filled and first empty levels, wherever in the film they lie. The crystal's edges are those of the bulk, placed by the mean potential at the middle layers' cations, so they leave out surface states and confinement.", "the_film's_own_edges": {"r²SCAN+rVV10": {"top": {"ionisation_energy": 8.36, "electron_affinity": 5.18}, "bottom": {"ionisation_energy": 6.97, "electron_affinity": 3.79}, "gap": 3.18}, "one-shot HSE06": {"top": {"ionisation_energy": 9.01, "electron_affinity": 4.68}, "bottom": {"ionisation_energy": 7.63, "electron_affinity": 3.29}, "gap": 4.34}}, "the_crystal's_edges": {"r²SCAN+rVV10": {"top": {"ionisation_energy": 9.44, "electron_affinity": 4.43}, "bottom": {"ionisation_energy": 8.05, "electron_affinity": 3.04}, "gap": 5.01}, "one-shot HSE06": {"top": {"ionisation_energy": 10.19, "electron_affinity": 3.92}, "bottom": {"ionisation_energy": 8.8, "electron_affinity": 2.53}, "gap": 6.27}}, "change_in_the_crystal's_ionisation_energy_from_the_bare_film_as_the_faces'_mean": {"r²SCAN+rVV10": 2.39, "one-shot HSE06": 2.39, "methods_agree_on_the_sign": "yes"}}, "r²SCAN+rVV10_structure": {"about": "Coordinations are Hoppe's effective ones, with their weighted bond lengths. An anion's charge is Bader's, with its hydrogens'. A face's anions are those down to 1.2 Å under its outer layer of cations.", "space_group_within_0.05_A": "P1", "its_cut_leaves_two_like_faces": false, "the_crystal": {"coordination": 6.8, "bond_A": 2.131, "bader_charge_e": 2.66, "anions": ["4 O on 3 cations at 2.10 Å, -1.32 e", "4 O on 4 cations at 2.17 Å, -1.34 e"]}, "layers_of_cations_from_the_top": {"coordination": [5.8, 6.7, 6.3, 6.4, 6.4, 6.4, 6.8, 5.7], "bond_A": [2.155, 2.156, 2.113, 2.113, 2.115, 2.115, 2.146, 2.144], "bader_charge_e": [2.6, 2.66, 2.66, 2.66, 2.66, 2.66, 2.64, 2.57]}, "spacings_between_them_A": [1.484, 2.02, 1.736, 1.829, 1.745, 1.928, 1.523], "their_changes_from_the_crystal's_percent": [-16.5, 13.7, -2.3, 2.9, -1.8, 8.5, -14.3], "each_face's_anions_and_any_foreign_ones_inside": {"top": ["1 Cl on 1 cation at 2.35 Å, -0.63 e", "1 Cl on 2 cations at 2.69 Å, -0.69 e", "3 O on 3 cations at 2.08 Å, -1.28 e"], "bottom": ["1 Cl on 1 cation at 2.36 Å, -0.64 e", "1 Cl on 2 cations at 2.67 Å, -0.70 e", "3 O on 3 cations at 2.08 Å, -1.28 e"]}, "cell_A": [[5.225, 0.0, 0.0], [0.0, 7.108, 0.0], [0.0, 0.0, 31.2]], "fractional_positions": {"Cl": "0.5125 0.2163 0.7761; 0.1328 0.8692 0.7325; 0.6675 0.6408 0.2798; 0.0954 0.9437 0.2239", "Hf": "0.4812 0.2369 0.7011; 0.4760 0.6935 0.6921; 0.9291 0.9591 0.6496; 0.9854 0.4449 0.6484; 0.4692 0.7273 0.5864; 0.5425 0.2274 0.5821; 0.0405 0.9919 0.5314; 0.9800 0.4769 0.5259; 0.4781 0.2407 0.4705; 0.5401 0.7335 0.4695; 0.0326 0.4977 0.4170; 0.9701 0.9822 0.4110; 0.4690 0.7537 0.3573; 0.5583 0.2242 0.3472; 0.0571 0.4574 0.3093; 0.0519 0.0067 0.2976", "O": "0.7250 0.4690 0.7004; 0.2417 0.4681 0.6979; 0.6400 0.9581 0.6938; 0.1769 0.1740 0.6581; 0.7011 0.2207 0.6435; 0.2133 0.7459 0.6426; 0.7192 0.6924 0.6386; 0.3432 0.4568 0.5996; 0.8061 0.9680 0.5857; 0.8591 0.4175 0.5843; 0.3176 0.9925 0.5808; 0.1590 0.7155 0.5402; 0.6548 0.6665 0.5297; 0.2342 0.2523 0.5271; 0.7322 0.2059 0.5220; 0.3582 0.9705 0.4830; 0.8727 0.9075 0.4721; 0.2886 0.5042 0.4699; 0.7816 0.4642 0.4658; 0.1468 0.2232 0.4276; 0.6450 0.1564 0.4126; 0.2312 0.7513 0.4113; 0.7245 0.7195 0.4086; 0.3346 0.4663 0.3616; 0.8439 0.4272 0.3614; 0.2735 0.0120 0.3569; 0.7713 0.9553 0.3470; 0.1734 0.7306 0.3117; 0.2920 0.2387 0.2962; 0.8063 0.2302 0.2956"}}, "notes_on_the_results": {"doubts": ["By formal charges, the crystal's polarisation and any moved ions leave over 11 μC/cm² on each face. So its energy and stress include those of the field and the changed polarisation throughout it, and aren't its faces' own.", "The bare film that its change counts from is only metastable, 0.36 J/m² over one that has left the phase, in r²SCAN+rVV10.", "No barrier towards the lower film was calculated, so this one may only rest on a shoulder on the way there."]}, "run_times": ["a crystal's r²SCAN+rVV10 relaxation in VASP, with steps from PET-MAD, 6 runs (12 atoms): 264 to 519 s each on 8 vCPUs (AMD EPYC).", "a search of the faces with the learned potential PET-MAD, 5 runs (48 to 50 atoms): 299 to 545 s each on 16 vCPUs (AMD EPYC, Intel Xeon).", "a film's r²SCAN+rVV10 relaxation in VASP, with steps from PET-MAD, 9 runs (48 to 50 atoms): 506 to 2,194 s each on 16 vCPUs (AMD EPYC, Intel Xeon).", "relaxations with the learned potential PET-MAD, 3 runs (48 to 50 atoms): 52 to 75 s each on 8 vCPUs (AMD EPYC).", "a film's single points in VASP, in r²SCAN+rVV10, r²SCAN, PBEsol and the LDA, with Bader's charges by critic2, 2 runs (48 to 50 atoms): 600 to 818 s each on 16 vCPUs (AMD EPYC, Intel Xeon).", "a film's one-shot HSE06 single point in VASP, after one in r²SCAN+rVV10, 2 runs (48 to 50 atoms): 608 to 626 s each on 16 vCPUs (AMD EPYC, Intel Xeon).", "a crystal's single points in VASP, in r²SCAN+rVV10, r²SCAN, PBEsol and the LDA, with Bader's charges by critic2, 2 runs (12 atoms): 138 to 257 s each on 8 vCPUs (AMD EPYC, Intel Xeon).", "a crystal's one-shot HSE06 single point in VASP, after one in r²SCAN+rVV10, 3 runs (12 atoms): 124 to 135 s each on 8 vCPUs (AMD EPYC, Intel Xeon).", "a crystal's r²SCAN+rVV10 relaxation in VASP, with steps from PET-MAD, 3 runs (12 to 24 atoms): 415 to 482 s each on 16 vCPUs (AMD EPYC).", "a crystal's single points in VASP, in r²SCAN+rVV10, r²SCAN, PBEsol and the LDA, with Bader's charges by critic2 (12 atoms): 176 s on 16 vCPUs (AMD EPYC).", "a film's HSE06 single point in VASP, after one in r²SCAN+rVV10 (48 atoms): 4,595 s on 32 vCPUs (AMD EPYC).", "a crystal's HSE06 single point in VASP, after one in r²SCAN+rVV10 (12 atoms): 711 s on 32 vCPUs (AMD EPYC).", "a molecule's r²SCAN+rVV10 relaxation in VASP, and its single points in the other functionals, 2 runs (2 to 3 atoms): 239 to 457 s each on 16 vCPUs (AMD EPYC)."]}